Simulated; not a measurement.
{"material": "TiCu on F-terminated diamond(110)", "family": "contacts to diamond", "design": {"semiconductor": "diamond", "face": "(110)", "contact": "TiCu", "termination": "F"}, "name": "TiCu on F-terminated diamond(110)", "semiconductor": "diamond", "semiconductor_face": "(110)", "contact": "TiCu", "contact_structure": "relaxed from COD 1524654", "contact_space_group": "P4/nmm", "spin": "none, so any magnetic order is left out", "terminating_element": "F", "segregated_element": null, "method": "Periodic cells of alternating semiconductor and contact, each with two interfaces and its own orientation of the contact, which takes the strain. The learned potential PET-MAD chose each cell's endings and arrangement. Our DFT code then relaxed all but the semiconductor's middle in r²SCAN (PAW, 480 eV). That build's own runs of the bulk crystals set its energies and levels against tables of the crystals' lattices, energies of formation and HSE06 band edges. Those tables and the comparison with measurements were made beforehand, with older builds of our DFT code. A barrier joins r²SCAN's Fermi level to the bulk's HSE06 band edges through the electrostatic potential in that middle, with spin–orbit coupling in the valence edge. It and the interface energy are means of the cell's two interfaces. The interface energy is against the bulk semiconductor and the strained contact, whose strain energy is the learned potential's, at the chemical potentials given, which are in the middle of any range that is left free, and against the pure element for any added atoms. That with no reservoir has each cell at the potentials that favour it least, of those that the two crystals allow. A relaxation has settled once its forces are under 0.12 eV/Å and the next step promises under 0.03 eV, or once they are under 0.35 eV/Å and two steps have gained under 0.03 eV.", "check_against_measurements": {"summary": "This method failed its comparison with measurements on such contacts. Against published hole barriers of 38 contacts on bare or terminated diamond, it was 0.62 eV off (root mean square), and 0.31 eV too high on average. The difference between two contacts or terminations was 0.66 eV off, which ties with the 0.67 eV of predicting none. Compounds and interface energies are unchecked. That comparison came before terminated faces were made to keep their order, and a rerun of most of those cases was no better. The calculated gap is 5.30 eV, against a measured 5.47 (as quoted by Baumann and Nemanich, Journal of Applied Physics 83, 2072, 1998). So these values are this method's, and aren't known to be a real contact's.", "properties": {}}, "notes": ["the interface energy includes the added atoms' binding, against their own gas or crystal, so it can be negative", "every interface is clean and at 0 K; the search lets the outer 3 to 4 Å of each crystal mix, which for a reactive metal can take up most or all of the contact, as that may be only 11 Å thick", "the search is short and can miss the lowest arrangement, and the barriers have no image lowering or band bending", "the k-mesh is shifted to leave out the zone's centre, so states at a band's very edge aren't sampled; a negative barrier means that the Fermi level lies in the band, and its size is rough", "VASP supplied the band edges' small steps from the k-mesh to the true extrema, and the spin–orbit shift", "each face has one terminating atom for each of its outer atoms, and the search favoured arrangements that keep that layer on it under the contact"], "caution": "Some of these results are doubtful; see the notes after them.", "electron_barrier_eV": 2.04, "hole_barrier_eV": 3.26, "hse06_band_gap_eV": 5.3, "interface_energy_J_per_m2": -4.7, "interface_energy_with_no_reservoir_J_per_m2": -4.52, "values_are": "means over the cells", "cells_without_a_result": 0, "barrier_standard_error_eV": 0.89, "barrier_standard_error_is": "from these cells' scatter", "chemical_potentials_against_the_elements_eV": {"C": 0.0, "Ti": -0.15, "Cu": -0.15}, "cells": [{"contact_face": "(001)", "contact_strains_percent": [-0.5, -6.2], "area_angstrom2": 53.8, "formula": "C144Cu24F24Ti36", "electron_barrier_eV": 2.76, "hole_barrier_eV": 2.54, "interface_energy_J_per_m2": -5.65, "rough_electron_barriers_at_the_semiconductors_upper_and_lower_faces_from_the_field_in_its_middle_eV": [2.62, 2.9], "k_mesh": [4, 4, 1], "largest_force_eV_per_angstrom": 0.32, "relaxation_settled": true, "thickest_mixed_layer_angstrom": 0.0, "contact_atoms": 60, "contact_atoms_over_3.6_angstrom_from_the_semiconductors": 60, "structure_from_the_learned_potential": {"lattice_angstrom": [[5.035, 3.561, 0.0], [-5.035, 7.121, 0.0], [-0.23, -2.779, 34.563]], "species": ["Cu", "Cu", "Cu", "Cu", "Cu", "Cu", "Ti", "Ti", "Ti", "Ti", "Ti", "Ti", "Ti", "Ti", "Ti", "Ti", "Ti", "Ti", "F", "F", "F", "F", "F", "F", "F", "F", "F", "F", "F", "F", "C", "C", "C", "C", "C", "C", "C", "C", "C", "C", "C", "C", "C", "C", "C", "C", "C", "C", "C", "C", "C", "C", "C", "C", "C", "C", "C", "C", "C", "C", "C", "C", "C", "C", "C", "C", "C", "C", "C", "C", "C", "C", "C", "C", "C", "C", "C", "C", "C", "C", "C", "C", "C", "C", "C", "C", "C", "C", "C", "C", "C", "C", "C", "C", "C", "C", "C", "C", "C", "C", "C", "C", "C", "C", "C", "C", "C", "C", "C", "C", "C", "C", "C", "C", "C", "C", "C", "C", "C", "C", "C", "C", "C", "C", "C", "C", "C", "C", "C", "C", "C", "C", "C", "C", "C", "C", "C", "C", "C", "C", "C", "C", "C", "C", "C", "C", "C", "C", "C", "C", "C", "C", "C", "C", "C", "C", "C", "C", "C", "C", "C", "C", "C", "C", "C", "C", "C", "C", "C", "C", "C", "C", "C", "C", "F", "F", "F", "F", "F", "F", "F", "F", "F", "F", "F", "F", "Ti", "Ti", "Ti", "Ti", "Ti", "Ti", "Ti", "Ti", "Ti", "Ti", "Ti", "Ti", "Cu", "Cu", "Cu", "Cu", "Cu", "Cu", "Cu", "Cu", "Cu", "Cu", "Cu", "Cu", "Ti", "Ti", "Ti", "Ti", "Ti", "Ti", "Ti", "Ti", "Ti", "Ti", "Ti", "Ti", "Cu", "Cu", "Cu", "Cu", "Cu", "Cu"], "cartesian_positions_angstrom": [[-0.046, 4.91, -13.603], [1.651, 2.5, -13.59], [-1.732, 7.288, -13.585], [0.792, 9.074, -13.557], [2.48, 6.675, -13.564], [4.157, 4.293, -13.555], [-0.446, 2.83, -12.094], [0.376, 6.983, -12.092], [2.036, 4.574, -12.079], [-2.126, 5.213, -12.072], [-3.814, 7.569, -12.033], [-1.313, 9.344, -12.032], [2.482, 6.663, -10.375], [4.122, 4.314, -10.321], [-1.707, 7.265, -10.284], [-0.039, 4.92, -10.266], [0.818, 9.052, -10.264], [1.591, 2.51, -10.234], [-2.54, 6.609, -8.236], [0.001, 10.153, -8.252], [0.022, 6.606, -8.223], [2.529, 3.059, -8.232], [-0.002, 3.04, -8.216], [2.534, 6.624, -8.189], [-1.248, 4.77, -8.075], [1.255, 1.212, -8.08], [1.262, 8.327, -8.081], [1.263, 4.761, -8.066], [-1.259, 8.303, -8.063], [3.78, 4.759, -8.053], [-2.513, 6.187, -6.88], [0.001, 6.188, -6.868], [2.52, 2.625, -6.874], [0.006, 2.63, -6.87], [0.0, 9.749, -6.877], [-1.253, 5.366, -6.834], [2.517, 6.183, -6.854], [1.261, 1.807, -6.838], [-1.258, 8.926, -6.843], [-3.774, 5.369, -6.839], [1.255, 5.365, -6.832], [-1.253, 1.809, -6.824], [-2.516, 7.139, -5.682], [0.001, 7.139, -5.674], [0.001, 0.016, -5.68], [0.002, 3.574, -5.673], [2.518, 3.575, -5.675], [-2.514, 3.578, -5.668], [-1.255, 4.434, -5.65], [-3.777, 7.996, -5.658], [-1.257, 8.0, -5.656], [1.262, 7.995, -5.655], [1.259, 4.434, -5.653], [3.777, 4.431, -5.654], [-2.519, 6.23, -4.405], [-1.259, 8.899, -4.399], [0.001, 9.787, -4.408], [0.002, 6.228, -4.407], [-3.777, 5.34, -4.401], [-0.0, 2.666, -4.402], [2.516, 2.664, -4.404], [1.26, 5.341, -4.398], [2.523, 6.225, -4.402], [1.257, 1.776, -4.4], [-1.257, 1.772, -4.4], [-1.258, 5.343, -4.399], [-2.518, 7.121, -3.147], [1.259, 8.011, -3.147], [2.518, 3.561, -3.147], [-3.777, 8.011, -3.147], [0.0, 3.561, -3.147], [3.777, 4.451, -3.147], [0.0, 7.121, -3.147], [-1.259, 4.451, -3.147], [0.0, 0.0, -3.147], [-1.259, 8.011, -3.147], [-2.518, 3.561, -3.147], [1.259, 4.451, -3.147], [-1.259, 8.902, -1.888], [-2.518, 6.231, -1.888], [3.777, 5.341, -1.888], [2.518, 2.67, -1.888], [1.259, 5.341, -1.888], [0.0, 2.67, -1.888], [-3.777, 5.341, -1.888], [0.0, 6.231, -1.888], [1.259, 1.78, -1.888], [0.0, 9.792, -1.888], [-1.259, 5.341, -1.888], [2.518, 6.231, -1.888], [0.0, 0.0, -0.629], [-1.259, 8.011, -0.629], [0.0, 3.561, -0.629], [3.777, 4.451, -0.629], [-2.518, 3.561, -0.629], [1.259, 4.451, -0.629], [-2.518, 7.121, -0.629], [1.259, 8.011, -0.629], [2.518, 3.561, -0.629], [1.259, 0.89, -0.629], [0.0, 7.121, -0.629], [-1.259, 4.451, -0.629], [1.259, 1.78, 0.629], [0.0, 9.792, 0.629], [1.259, 5.341, 0.629], [0.0, 2.67, 0.629], [-1.259, 5.341, 0.629], [2.518, 6.231, 0.629], [-1.259, 8.902, 0.629], [-2.518, 6.231, 0.629], [-1.259, 1.78, 0.629], [2.518, 2.67, 0.629], [-3.777, 5.341, 0.629], [0.0, 6.231, 0.629], [2.518, 3.561, 1.888], [1.259, 0.89, 1.888], [-2.518, 3.561, 1.888], [1.259, 4.451, 1.888], [0.0, 7.121, 1.888], [-1.259, 4.451, 1.888], [0.0, 0.0, 1.888], [-1.259, 8.011, 1.888], [0.0, 3.561, 1.888], [3.777, 4.451, 1.888], [-2.518, 7.121, 1.888], [1.259, 8.011, 1.888], [-1.259, 1.78, 3.147], [2.518, 2.67, 3.147], [-1.259, 5.341, 3.147], [2.518, 6.231, 3.147], [-3.777, 5.341, 3.147], [0.0, 6.231, 3.147], [1.259, 1.78, 3.147], [0.0, 9.792, 3.147], [1.259, 5.341, 3.147], [0.0, 2.67, 3.147], [-1.259, 8.902, 3.147], [-2.518, 6.231, 3.147], [-1.258, 4.45, 4.404], [0.001, 7.126, 4.399], [2.517, 3.564, 4.402], [-2.516, 3.563, 4.395], [-1.262, 8.01, 4.404], [-3.778, 8.008, 4.406], [-2.518, 7.124, 4.398], [1.259, 8.011, 4.404], [0.002, 3.564, 4.4], [5.033, 3.563, 4.402], [3.777, 4.451, 4.408], [1.26, 4.452, 4.407], [2.52, 6.216, 5.648], [-1.26, 8.925, 5.669], [2.514, 2.659, 5.662], [-2.522, 6.218, 5.658], [-1.26, 5.364, 5.668], [0.0, 9.78, 5.658], [1.259, 1.801, 5.673], [-0.001, 6.22, 5.653], [0.001, 2.662, 5.666], [-3.78, 5.359, 5.669], [-1.257, 1.8, 5.679], [1.259, 5.367, 5.673], [-2.514, 3.589, 6.821], [0.0, 0.032, 6.842], [-3.772, 7.972, 6.857], [1.256, 7.96, 6.84], [-0.008, 7.148, 6.832], [-0.002, 3.597, 6.852], [-2.512, 7.154, 6.838], [-1.261, 4.416, 6.851], [-1.259, 7.973, 6.852], [2.513, 3.587, 6.853], [3.771, 4.41, 6.869], [1.257, 4.415, 6.868], [2.51, 6.559, 8.068], [0.01, 10.141, 8.112], [0.012, 6.581, 8.092], [-0.005, 3.027, 8.115], [1.262, 8.428, 8.163], [1.244, 1.318, 8.182], [2.518, 3.011, 8.105], [-2.519, 6.589, 8.106], [-1.247, 8.427, 8.175], [-1.267, 4.868, 8.182], [3.787, 4.854, 8.216], [1.264, 4.861, 8.222], [0.146, 4.2, 10.215], [-1.524, 6.598, 10.266], [4.333, 3.589, 10.265], [1.839, 1.815, 10.293], [2.647, 5.979, 10.31], [0.989, 8.33, 10.341], [-0.265, 2.124, 12.019], [-1.932, 4.498, 12.056], [-3.623, 6.873, 12.042], [2.231, 3.895, 12.042], [0.556, 6.249, 12.06], [-1.11, 8.649, 12.082], [2.675, 5.974, 13.539], [1.002, 8.343, 13.542], [4.346, 3.624, 13.54], [1.813, 1.822, 13.562], [-1.536, 6.571, 13.572], [0.151, 4.179, 13.571], [2.256, 3.901, 14.861], [-1.103, 8.662, 14.857], [0.575, 6.27, 14.858], [-0.28, 2.116, 14.868], [-3.64, 6.86, 14.861], [-1.949, 4.485, 14.867], [0.152, 4.193, 16.383], [1.827, 1.82, 16.377], [-1.529, 6.57, 16.373], [2.666, 5.973, 16.384], [4.345, 3.602, 16.386], [0.988, 8.347, 16.378], [2.246, 3.896, 18.165], [-1.113, 8.646, 18.157], [0.566, 6.273, 18.154], [-0.272, 2.12, 18.167], [-3.626, 6.865, 18.159], [-1.951, 4.493, 18.162], [0.153, 4.216, 19.682], [1.834, 1.818, 19.685], [-1.517, 6.575, 19.677], [2.65, 5.976, 19.681], [4.347, 3.593, 19.681], [0.974, 8.345, 19.672]]}, "structure_relaxed_in_r2scan": {"lattice_angstrom": [[5.035, 3.561, 0.0], [-5.035, 7.121, 0.0], [-0.209, -2.894, 35.913]], "species": ["Cu", "Cu", "Cu", "Cu", "Cu", "Cu", "Ti", "Ti", "Ti", "Ti", "Ti", "Ti", "Ti", "Ti", "Ti", "Ti", "Ti", "Ti", "F", "F", "F", "F", "F", "F", "F", "F", "F", "F", "F", "F", "C", "C", "C", "C", "C", "C", "C", "C", "C", "C", "C", "C", "C", "C", "C", "C", "C", "C", "C", "C", "C", "C", "C", "C", "C", "C", "C", "C", "C", "C", "C", "C", "C", "C", "C", "C", "C", "C", "C", "C", "C", "C", "C", "C", "C", "C", "C", "C", "C", "C", "C", "C", "C", "C", "C", "C", "C", "C", "C", "C", "C", "C", "C", "C", "C", "C", "C", "C", "C", "C", "C", "C", "C", "C", "C", "C", "C", "C", "C", "C", "C", "C", "C", "C", "C", "C", "C", "C", "C", "C", "C", "C", "C", "C", "C", "C", "C", "C", "C", "C", "C", "C", "C", "C", "C", "C", "C", "C", "C", "C", "C", "C", "C", "C", "C", "C", "C", "C", "C", "C", "C", "C", "C", "C", "C", "C", "C", "C", "C", "C", "C", "C", "C", "C", "C", "C", "C", "C", "C", "C", "C", "C", "C", "C", "F", "F", "F", "F", "F", "F", "F", "F", "F", "F", "F", "F", "Ti", "Ti", "Ti", "Ti", "Ti", "Ti", "Ti", "Ti", "Ti", "Ti", "Ti", "Ti", "Cu", "Cu", "Cu", "Cu", "Cu", "Cu", "Cu", "Cu", "Cu", "Cu", "Cu", "Cu", "Ti", "Ti", "Ti", "Ti", "Ti", "Ti", "Ti", "Ti", "Ti", "Ti", "Ti", "Ti", "Cu", "Cu", "Cu", "Cu", "Cu", "Cu"], "cartesian_positions_angstrom": [[-0.312, 4.892, -14.404], [1.336, 2.56, -14.436], [-1.973, 7.306, -14.425], [0.538, 9.074, -14.443], [2.241, 6.72, -14.441], [3.894, 4.348, -14.484], [-0.754, 2.791, -12.873], [0.14, 7.006, -12.955], [1.808, 4.635, -12.949], [-2.391, 5.217, -12.971], [-4.098, 7.6, -12.991], [-1.583, 9.416, -12.976], [2.208, 6.716, -11.139], [3.735, 4.171, -10.958], [-1.939, 7.349, -11.238], [-0.251, 4.956, -11.206], [0.465, 9.098, -11.167], [1.363, 2.588, -11.122], [-2.282, 5.298, -10.55], [0.004, 10.346, -9.783], [0.083, 6.766, -8.133], [2.445, 3.215, -9.707], [-0.048, 2.982, -8.236], [2.52, 6.65, -8.184], [-1.265, 4.896, -8.184], [1.289, 1.025, -8.056], [1.29, 8.631, -8.32], [1.291, 4.664, -8.049], [-1.332, 8.468, -8.25], [3.764, 4.508, -8.0], [-2.491, 6.275, -6.826], [0.012, 6.21, -6.891], [2.482, 2.625, -6.801], [-0.002, 2.552, -6.926], [-0.011, 9.767, -6.792], [-1.291, 5.445, -6.913], [2.527, 6.143, -6.9], [1.292, 1.764, -6.88], [-1.279, 9.076, -7.02], [-3.76, 5.576, -7.036], [1.261, 5.329, -6.859], [-1.26, 1.709, -6.854], [-2.508, 7.14, -5.65], [0.008, 7.167, -5.711], [-0.002, -0.019, -5.63], [-0.01, 3.547, -5.715], [2.503, 3.532, -5.644], [-2.512, 3.579, -5.726], [-1.258, 4.441, -5.72], [-3.776, 7.985, -5.642], [-1.261, 8.033, -5.685], [1.267, 8.031, -5.73], [1.251, 4.419, -5.66], [3.764, 4.41, -5.626], [-2.51, 6.239, -4.389], [-1.252, 8.909, -4.408], [0.003, 9.786, -4.376], [-0.001, 6.242, -4.421], [-3.767, 5.347, -4.425], [-0.006, 2.662, -4.417], [2.513, 2.665, -4.377], [1.25, 5.341, -4.413], [2.511, 6.234, -4.422], [1.256, 1.774, -4.4], [-1.267, 1.776, -4.404], [-1.259, 5.343, -4.422], [-2.518, 7.121, -3.147], [1.259, 8.011, -3.147], [2.518, 3.561, -3.147], [-3.777, 8.011, -3.147], [0.0, 3.561, -3.147], [3.777, 4.451, -3.147], [0.0, 7.121, -3.147], [-1.259, 4.451, -3.147], [0.0, 0.0, -3.147], [-1.259, 8.011, -3.147], [-2.518, 3.561, -3.147], [1.259, 4.451, -3.147], [-1.259, 8.902, -1.888], [-2.518, 6.231, -1.888], [3.777, 5.341, -1.888], [2.518, 2.67, -1.888], [1.259, 5.341, -1.888], [0.0, 2.67, -1.888], [-3.777, 5.341, -1.888], [0.0, 6.231, -1.888], [1.259, 1.78, -1.888], [0.0, 9.792, -1.888], [-1.259, 5.341, -1.888], [2.518, 6.231, -1.888], [0.0, 0.0, -0.629], [-1.259, 8.011, -0.629], [0.0, 3.561, -0.629], [3.777, 4.451, -0.629], [-2.518, 3.561, -0.629], [1.259, 4.451, -0.629], [-2.518, 7.121, -0.629], [1.259, 8.011, -0.629], [2.518, 3.561, -0.629], [1.259, 0.89, -0.629], [0.0, 7.121, -0.629], [-1.259, 4.451, -0.629], [1.259, 1.78, 0.629], [0.0, 9.792, 0.629], [1.259, 5.341, 0.629], [0.0, 2.67, 0.629], [-1.259, 5.341, 0.629], [2.518, 6.231, 0.629], [-1.259, 8.902, 0.629], [-2.518, 6.231, 0.629], [-1.259, 1.78, 0.629], [2.518, 2.67, 0.629], [-3.777, 5.341, 0.629], [0.0, 6.231, 0.629], [2.518, 3.561, 1.888], [1.259, 0.89, 1.888], [-2.518, 3.561, 1.888], [1.259, 4.451, 1.888], [0.0, 7.121, 1.888], [-1.259, 4.451, 1.888], [0.0, 0.0, 1.888], [-1.259, 8.011, 1.888], [0.0, 3.561, 1.888], [3.777, 4.451, 1.888], [-2.518, 7.121, 1.888], [1.259, 8.011, 1.888], [-1.259, 1.78, 3.147], [2.518, 2.67, 3.147], [-1.259, 5.341, 3.147], [2.518, 6.231, 3.147], [-3.777, 5.341, 3.147], [0.0, 6.231, 3.147], [1.259, 1.78, 3.147], [0.0, 9.792, 3.147], [1.259, 5.341, 3.147], [0.0, 2.67, 3.147], [-1.259, 8.902, 3.147], [-2.518, 6.231, 3.147], [-1.26, 4.448, 4.408], [-0.008, 7.124, 4.4], [2.52, 3.565, 4.401], [-2.521, 3.563, 4.398], [-1.256, 8.019, 4.407], [-3.776, 8.009, 4.411], [-2.518, 7.122, 4.413], [1.257, 8.01, 4.41], [0.004, 3.563, 4.399], [5.035, 3.562, 4.424], [3.775, 4.453, 4.392], [1.259, 4.454, 4.387], [2.51, 6.216, 5.628], [-1.258, 8.914, 5.673], [2.517, 2.657, 5.713], [-2.518, 6.214, 5.693], [-1.264, 5.342, 5.69], [0.006, 9.775, 5.739], [1.261, 1.795, 5.659], [-0.003, 6.218, 5.653], [-0.005, 2.66, 5.652], [-3.772, 5.34, 5.7], [-1.256, 1.805, 5.651], [1.246, 5.354, 5.662], [-2.509, 3.515, 6.855], [-0.048, 0.119, 6.929], [-3.77, 8.019, 6.871], [1.274, 7.934, 6.887], [0.006, 7.13, 6.853], [0.03, 3.588, 6.849], [-2.518, 7.167, 6.876], [-1.258, 4.374, 6.885], [-1.249, 7.988, 6.859], [2.506, 3.721, 6.776], [3.742, 4.416, 6.771], [1.275, 4.388, 6.776], [2.503, 6.333, 8.015], [0.005, 10.422, 8.367], [0.04, 6.5, 8.069], [-0.098, 2.961, 8.084], [1.241, 8.473, 8.17], [1.459, 1.575, 8.045], [2.644, 2.972, 9.582], [-2.492, 6.671, 8.171], [-1.233, 8.658, 8.042], [-1.322, 4.826, 8.196], [4.428, 5.55, 10.235], [1.19, 4.89, 9.508], [-0.103, 4.203, 10.779], [-1.75, 6.517, 10.827], [4.13, 3.429, 10.757], [1.705, 1.745, 10.791], [2.308, 5.856, 10.769], [0.761, 8.251, 10.793], [-0.512, 2.025, 12.56], [-2.204, 4.406, 12.578], [-3.859, 6.778, 12.579], [1.996, 3.815, 12.69], [0.314, 6.205, 12.62], [-1.32, 8.548, 12.602], [2.451, 5.907, 14.088], [0.759, 8.273, 14.102], [4.126, 3.531, 14.082], [1.573, 1.719, 14.077], [-1.779, 6.479, 14.094], [-0.129, 4.096, 14.084], [2.002, 3.815, 15.383], [-1.356, 8.569, 15.379], [0.336, 6.18, 15.38], [-0.508, 2.033, 15.382], [-3.862, 6.772, 15.4], [-2.2, 4.419, 15.405], [-0.091, 4.108, 16.879], [1.581, 1.739, 16.876], [-1.758, 6.494, 16.877], [2.43, 5.892, 16.889], [4.103, 3.521, 16.878], [0.739, 8.256, 16.887], [2.006, 3.815, 18.677], [-1.359, 8.562, 18.679], [0.324, 6.182, 18.692], [-0.511, 2.03, 18.678], [-3.867, 6.785, 18.677], [-2.183, 4.413, 18.676], [-0.089, 4.083, 20.189], [1.568, 1.746, 20.182], [-1.784, 6.481, 20.181], [2.435, 5.903, 20.178], [4.103, 3.528, 20.165], [0.762, 8.262, 20.168]]}}, {"contact_face": "(001)", "contact_strains_percent": [-0.5, -6.2], "area_angstrom2": 53.8, "formula": "C168Cu24F24Ti36", "electron_barrier_eV": 3.08, "hole_barrier_eV": 2.22, "interface_energy_J_per_m2": -5.9, "rough_electron_barriers_at_the_semiconductors_upper_and_lower_faces_from_the_field_in_its_middle_eV": [2.92, 3.24], "k_mesh": [6, 2, 1], "largest_force_eV_per_angstrom": 0.323, "relaxation_settled": true, "thickest_mixed_layer_angstrom": 0.0, "contact_atoms": 60, "contact_atoms_over_3.6_angstrom_from_the_semiconductors": 60, "structure_from_the_learned_potential": {"lattice_angstrom": [[2.518, 3.561, 0.0], [-10.071, 7.121, 0.0], [0.764, -2.299, 37.0]], "species": ["Ti", "Ti", "Ti", "Ti", "Ti", "Ti", "Ti", "Ti", "Ti", "Ti", "Ti", "Ti", "F", "F", "F", "F", "F", "F", "F", "F", "F", "F", "F", "F", "C", "C", "C", "C", "C", "C", "C", "C", "C", "C", "C", "C", "C", "C", "C", "C", "C", "C", "C", "C", "C", "C", "C", "C", "C", "C", "C", "C", "C", "C", "C", "C", "C", "C", "C", "C", "C", "C", "C", "C", "C", "C", "C", "C", "C", "C", "C", "C", "C", "C", "C", "C", "C", "C", "C", "C", "C", "C", "C", "C", "C", "C", "C", "C", "C", "C", "C", "C", "C", "C", "C", "C", "C", "C", "C", "C", "C", "C", "C", "C", "C", "C", "C", "C", "C", "C", "C", "C", "C", "C", "C", "C", "C", "C", "C", "C", "C", "C", "C", "C", "C", "C", "C", "C", "C", "C", "C", "C", "C", "C", "C", "C", "C", "C", "C", "C", "C", "C", "C", "C", "C", "C", "C", "C", "C", "C", "C", "C", "C", "C", "C", "C", "C", "C", "C", "C", "C", "C", "C", "C", "C", "C", "C", "C", "C", "C", "C", "C", "C", "C", "C", "C", "C", "C", "C", "C", "C", "C", "C", "C", "C", "C", "C", "C", "C", "C", "C", "C", "F", "F", "F", "F", "F", "F", "F", "F", "F", "F", "F", "F", "Ti", "Ti", "Ti", "Ti", "Ti", "Ti", "Ti", "Ti", "Ti", "Ti", "Ti", "Ti", "Cu", "Cu", "Cu", "Cu", "Cu", "Cu", "Cu", "Cu", "Cu", "Cu", "Cu", "Cu", "Ti", "Ti", "Ti", "Ti", "Ti", "Ti", "Ti", "Ti", "Ti", "Ti", "Ti", "Ti", "Cu", "Cu", "Cu", "Cu", "Cu", "Cu", "Cu", "Cu", "Cu", "Cu", "Cu", "Cu"], "cartesian_positions_angstrom": [[-4.364, 5.741, -12.049], [-1.411, 6.353, -12.025], [-4.806, 8.688, -12.013], [-0.997, 3.387, -11.966], [1.929, 3.954, -11.956], [-7.738, 8.086, -11.962], [-3.107, 7.514, -10.295], [-2.704, 4.596, -10.246], [-6.028, 6.865, -10.252], [0.24, 5.216, -10.192], [-6.451, 9.812, -10.18], [0.668, 2.174, -10.171], [-2.53, 3.036, -8.244], [-6.281, 8.399, -8.144], [-0.01, 3.071, -8.201], [-2.533, 6.606, -8.215], [-6.299, 4.814, -8.098], [-7.542, 6.668, -8.197], [-8.792, 8.373, -8.106], [-7.559, 10.231, -8.184], [-1.252, 1.234, -8.094], [-1.271, 4.758, -8.077], [-5.017, 6.655, -8.18], [-3.801, 4.762, -8.069], [-6.301, 8.939, -6.852], [-2.53, 2.624, -6.87], [-7.56, 6.196, -6.862], [-2.529, 6.185, -6.865], [-3.786, 5.363, -6.827], [-6.3, 5.376, -6.837], [0.0, 2.637, -6.862], [-1.27, 5.364, -6.838], [1.252, 1.814, -6.842], [-7.561, 9.752, -6.864], [-5.039, 6.195, -6.855], [-1.26, 1.822, -6.841], [-2.523, 3.579, -5.678], [-5.042, 3.574, -5.676], [-6.3, 8.001, -5.665], [-7.554, 7.141, -5.674], [-3.783, 4.434, -5.647], [1.255, 4.44, -5.662], [-5.043, 7.143, -5.673], [0.001, 3.58, -5.673], [-1.261, 4.435, -5.656], [-3.778, 7.997, -5.66], [-0.002, 0.016, -5.679], [-8.814, 7.998, -5.665], [-6.296, 8.9, -4.402], [-7.556, 6.232, -4.407], [-2.519, 6.228, -4.406], [-1.255, 1.776, -4.401], [-7.555, 9.792, -4.41], [-0.004, 2.672, -4.409], [-5.042, 6.232, -4.406], [-2.511, 2.664, -4.409], [-3.78, 5.339, -4.397], [1.254, 1.781, -4.402], [-1.259, 5.341, -4.401], [-6.3, 5.336, -4.401], [-7.553, 7.121, -3.147], [-6.294, 8.011, -3.147], [-2.518, 7.121, -3.147], [-3.777, 4.451, -3.147], [-5.036, 7.121, -3.147], [-3.777, 8.011, -3.147], [-2.518, 3.561, -3.147], [-1.259, 4.451, -3.147], [-7.553, 10.682, -3.147], [-8.812, 8.011, -3.147], [0.0, 3.561, -3.147], [-1.259, 0.89, -3.147], [-6.294, 8.902, -1.888], [-7.553, 6.231, -1.888], [-3.777, 5.341, -1.888], [-2.518, 6.231, -1.888], [-6.294, 5.341, -1.888], [-5.036, 6.231, -1.888], [-1.259, 5.341, -1.888], [-2.518, 2.67, -1.888], [-8.812, 8.902, -1.888], [-7.553, 9.792, -1.888], [-1.259, 1.78, -1.888], [0.0, 2.67, -1.888], [-7.553, 7.121, -0.629], [-6.294, 8.011, -0.629], [-2.518, 7.121, -0.629], [-3.777, 4.451, -0.629], [-5.036, 7.121, -0.629], [-3.777, 8.011, -0.629], [-2.518, 3.561, -0.629], [-1.259, 4.451, -0.629], [-7.553, 10.682, -0.629], [-8.812, 8.011, -0.629], [0.0, 3.561, -0.629], [1.259, 4.451, -0.629], [-6.294, 8.902, 0.629], [-7.553, 6.231, 0.629], [-3.777, 5.341, 0.629], [-2.518, 6.231, 0.629], [-6.294, 5.341, 0.629], [-5.036, 6.231, 0.629], [-1.259, 5.341, 0.629], [-2.518, 2.67, 0.629], [-8.812, 8.902, 0.629], [-7.553, 9.792, 0.629], [-1.259, 1.78, 0.629], [0.0, 2.67, 0.629], [-7.553, 7.121, 1.888], [-6.294, 8.011, 1.888], [-2.518, 7.121, 1.888], [-3.777, 4.451, 1.888], [-5.036, 7.121, 1.888], [-3.777, 8.011, 1.888], [-2.518, 3.561, 1.888], [-1.259, 4.451, 1.888], [-7.553, 10.682, 1.888], [-8.812, 8.011, 1.888], [0.0, 3.561, 1.888], [1.259, 4.451, 1.888], [-6.294, 8.902, 3.147], [-7.553, 6.231, 3.147], [-3.777, 5.341, 3.147], [-2.518, 6.231, 3.147], [-6.294, 5.341, 3.147], [-5.036, 6.231, 3.147], [-1.259, 5.341, 3.147], [-2.518, 2.67, 3.147], [-8.812, 8.902, 3.147], [-7.553, 9.792, 3.147], [-1.259, 1.78, 3.147], [0.0, 2.67, 3.147], [-2.516, 3.566, 4.402], [-1.256, 4.452, 4.399], [1.254, 4.452, 4.405], [-5.035, 7.12, 4.4], [-7.548, 7.119, 4.402], [-3.778, 8.011, 4.405], [-6.292, 8.012, 4.4], [-0.003, 3.558, 4.404], [-5.034, 3.562, 4.404], [-3.777, 4.452, 4.403], [-8.808, 8.007, 4.398], [-0.003, 0.001, 4.405], [-6.29, 8.905, 5.655], [-7.549, 6.228, 5.66], [-5.038, 6.232, 5.66], [-0.003, 2.667, 5.661], [-1.26, 5.344, 5.656], [-2.521, 2.671, 5.659], [-6.293, 5.342, 5.662], [-3.774, 5.352, 5.654], [-1.263, 1.784, 5.663], [-2.515, 6.234, 5.668], [-8.817, 8.903, 5.657], [-7.553, 9.784, 5.663], [-6.295, 8.014, 6.908], [-5.039, 7.13, 6.915], [-3.776, 8.009, 6.916], [-3.784, 4.462, 6.918], [-1.261, 4.453, 6.915], [-2.517, 7.13, 6.923], [-8.809, 8.011, 6.913], [-7.552, 7.129, 6.912], [-0.005, 3.563, 6.919], [-2.525, 3.575, 6.912], [1.257, 4.446, 6.916], [-10.068, 7.129, 6.919], [-6.297, 8.92, 8.167], [-5.036, 6.219, 8.177], [-2.519, 6.22, 8.189], [-3.778, 5.37, 8.181], [-1.265, 5.361, 8.174], [1.258, 1.798, 8.172], [-6.295, 5.362, 8.168], [-1.26, 1.801, 8.168], [-0.001, 2.652, 8.184], [-2.524, 2.653, 8.17], [-7.553, 6.217, 8.179], [-7.555, 9.777, 8.189], [-6.293, 7.984, 9.341], [-3.781, 7.99, 9.351], [-8.803, 7.989, 9.353], [-1.262, 4.419, 9.349], [-5.032, 7.163, 9.361], [1.26, 4.422, 9.348], [-3.78, 4.427, 9.36], [-5.041, 3.606, 9.374], [-2.528, 3.599, 9.356], [-7.549, 7.16, 9.374], [-0.001, 3.601, 9.368], [0.007, 0.049, 9.381], [-6.294, 8.577, 10.588], [-8.788, 8.584, 10.603], [-1.257, 1.426, 10.617], [-6.309, 4.985, 10.618], [-1.255, 4.963, 10.631], [-5.039, 6.684, 10.678], [-3.773, 4.95, 10.664], [-2.518, 3.118, 10.678], [-2.53, 6.681, 10.705], [-0.006, 3.141, 10.701], [-7.551, 6.729, 10.718], [-7.541, 10.304, 10.752], [-0.663, 4.04, 12.685], [-3.62, 3.516, 12.701], [-0.236, 0.992, 12.699], [-4.039, 6.455, 12.76], [-7.369, 8.733, 12.755], [-6.961, 5.815, 12.798], [-1.919, 2.257, 14.46], [-2.327, 5.246, 14.473], [1.003, 2.824, 14.472], [-5.265, 4.64, 14.522], [-8.653, 6.976, 14.529], [-5.7, 7.588, 14.551], [-7.404, 8.766, 16.027], [-6.957, 5.808, 16.036], [-0.657, 4.041, 15.984], [-0.267, 1.056, 16.002], [-3.998, 6.411, 16.029], [-3.57, 3.46, 16.005], [-5.703, 7.589, 17.342], [-5.266, 4.628, 17.34], [0.995, 2.842, 17.322], [-8.656, 6.988, 17.334], [-2.314, 5.234, 17.329], [-1.916, 2.261, 17.325], [-7.39, 8.774, 18.854], [-6.964, 5.807, 18.856], [-0.656, 4.037, 18.858], [-0.248, 1.063, 18.854], [-4.016, 6.404, 18.858], [-3.589, 3.445, 18.86], [-5.711, 7.586, 20.641], [-5.286, 4.624, 20.643], [1.019, 2.847, 20.648], [-8.643, 6.994, 20.643], [-2.336, 5.225, 20.644], [-1.911, 2.257, 20.647], [-7.382, 8.775, 22.176], [-6.983, 5.804, 22.173], [-0.646, 4.047, 22.168], [-0.222, 1.072, 22.178], [-4.038, 6.4, 22.162], [-3.595, 3.45, 22.159], [-5.727, 7.577, 23.495], [-5.308, 4.617, 23.474], [1.04, 2.86, 23.499], [-8.64, 6.995, 23.518], [-2.342, 5.231, 23.467], [-1.895, 2.267, 23.472]]}, "structure_relaxed_in_r2scan": {"lattice_angstrom": [[2.518, 3.561, 0.0], [-10.071, 7.121, 0.0], [0.825, -2.275, 38.822]], "species": ["Ti", "Ti", "Ti", "Ti", "Ti", "Ti", "Ti", "Ti", "Ti", "Ti", "Ti", "Ti", "F", "F", "F", "F", "F", "F", "F", "F", "F", "F", "F", "F", "C", "C", "C", "C", "C", "C", "C", "C", "C", "C", "C", "C", "C", "C", "C", "C", "C", "C", "C", "C", "C", "C", "C", "C", "C", "C", "C", "C", "C", "C", "C", "C", "C", "C", "C", "C", "C", "C", "C", "C", "C", "C", "C", "C", "C", "C", "C", "C", "C", "C", "C", "C", "C", "C", "C", "C", "C", "C", "C", "C", "C", "C", "C", "C", "C", "C", "C", "C", "C", "C", "C", "C", "C", "C", "C", "C", "C", "C", "C", "C", "C", "C", "C", "C", "C", "C", "C", "C", "C", "C", "C", "C", "C", "C", "C", "C", "C", "C", "C", "C", "C", "C", "C", "C", "C", "C", "C", "C", "C", "C", "C", "C", "C", "C", "C", "C", "C", "C", "C", "C", "C", "C", "C", "C", "C", "C", "C", "C", "C", "C", "C", "C", "C", "C", "C", "C", "C", "C", "C", "C", "C", "C", "C", "C", "C", "C", "C", "C", "C", "C", "C", "C", "C", "C", "C", "C", "C", "C", "C", "C", "C", "C", "C", "C", "C", "C", "C", "C", "F", "F", "F", "F", "F", "F", "F", "F", "F", "F", "F", "F", "Ti", "Ti", "Ti", "Ti", "Ti", "Ti", "Ti", "Ti", "Ti", "Ti", "Ti", "Ti", "Cu", "Cu", "Cu", "Cu", "Cu", "Cu", "Cu", "Cu", "Cu", "Cu", "Cu", "Cu", "Ti", "Ti", "Ti", "Ti", "Ti", "Ti", "Ti", "Ti", "Ti", "Ti", "Ti", "Ti", "Cu", "Cu", "Cu", "Cu", "Cu", "Cu", "Cu", "Cu", "Cu", "Cu", "Cu", "Cu"], "cartesian_positions_angstrom": [[-4.467, 5.674, -13.189], [-1.502, 6.265, -13.266], [-4.874, 8.635, -13.169], [-1.098, 3.316, -13.271], [1.866, 3.91, -13.196], [-7.789, 8.07, -13.176], [-3.17, 7.332, -11.39], [-2.792, 4.472, -11.347], [-6.199, 6.817, -11.326], [0.188, 5.116, -11.344], [-6.468, 9.894, -11.332], [0.576, 2.241, -11.41], [-2.582, 3.025, -10.048], [-6.333, 8.27, -8.097], [0.179, 3.545, -10.064], [-2.803, 6.028, -10.031], [-6.257, 4.646, -8.06], [-7.595, 6.564, -9.958], [-8.754, 8.296, -8.09], [-7.624, 10.25, -8.196], [-1.326, 1.386, -8.25], [-1.234, 4.644, -8.085], [-5.007, 6.511, -8.273], [-3.718, 4.491, -7.995], [-6.279, 8.944, -6.904], [-2.525, 2.617, -6.766], [-7.55, 6.172, -6.813], [-2.532, 6.14, -6.802], [-3.745, 5.303, -6.873], [-6.304, 5.36, -6.89], [0.02, 2.664, -6.828], [-1.253, 5.431, -6.966], [1.242, 1.834, -6.894], [-7.557, 9.768, -6.915], [-5.018, 6.14, -6.946], [-1.257, 1.993, -7.049], [-2.52, 3.555, -5.642], [-5.042, 3.528, -5.671], [-6.291, 7.991, -5.68], [-7.55, 7.114, -5.686], [-3.785, 4.408, -5.637], [1.258, 4.472, -5.68], [-5.027, 7.122, -5.72], [0.006, 3.584, -5.682], [-1.254, 4.448, -5.655], [-3.776, 7.985, -5.672], [0.002, 0.04, -5.712], [-8.806, 8.005, -5.68], [-6.288, 8.901, -4.417], [-7.551, 6.23, -4.393], [-2.524, 6.221, -4.383], [-1.25, 1.796, -4.414], [-7.552, 9.792, -4.423], [0.007, 2.688, -4.39], [-5.042, 6.22, -4.426], [-2.511, 2.67, -4.375], [-3.784, 5.334, -4.402], [1.259, 1.787, -4.416], [-1.257, 5.344, -4.403], [-6.3, 5.333, -4.412], [-7.553, 7.121, -3.147], [-6.294, 8.011, -3.147], [-2.518, 7.121, -3.147], [-3.777, 4.451, -3.147], [-5.036, 7.121, -3.147], [-3.777, 8.011, -3.147], [-2.518, 3.561, -3.147], [-1.259, 4.451, -3.147], [-7.553, 10.682, -3.147], [-8.812, 8.011, -3.147], [0.0, 3.561, -3.147], [-1.259, 0.89, -3.147], [-6.294, 8.902, -1.888], [-7.553, 6.231, -1.888], [-3.777, 5.341, -1.888], [-2.518, 6.231, -1.888], [-6.294, 5.341, -1.888], [-5.036, 6.231, -1.888], [-1.259, 5.341, -1.888], [-2.518, 2.67, -1.888], [-8.812, 8.902, -1.888], [-7.553, 9.792, -1.888], [-1.259, 1.78, -1.888], [0.0, 2.67, -1.888], [-7.553, 7.121, -0.629], [-6.294, 8.011, -0.629], [-2.518, 7.121, -0.629], [-3.777, 4.451, -0.629], [-5.036, 7.121, -0.629], [-3.777, 8.011, -0.629], [-2.518, 3.561, -0.629], [-1.259, 4.451, -0.629], [-7.553, 10.682, -0.629], [-8.812, 8.011, -0.629], [0.0, 3.561, -0.629], [1.259, 4.451, -0.629], [-6.294, 8.902, 0.629], [-7.553, 6.231, 0.629], [-3.777, 5.341, 0.629], [-2.518, 6.231, 0.629], [-6.294, 5.341, 0.629], [-5.036, 6.231, 0.629], [-1.259, 5.341, 0.629], [-2.518, 2.67, 0.629], [-8.812, 8.902, 0.629], [-7.553, 9.792, 0.629], [-1.259, 1.78, 0.629], [0.0, 2.67, 0.629], [-7.553, 7.121, 1.888], [-6.294, 8.011, 1.888], [-2.518, 7.121, 1.888], [-3.777, 4.451, 1.888], [-5.036, 7.121, 1.888], [-3.777, 8.011, 1.888], [-2.518, 3.561, 1.888], [-1.259, 4.451, 1.888], [-7.553, 10.682, 1.888], [-8.812, 8.011, 1.888], [0.0, 3.561, 1.888], [1.259, 4.451, 1.888], [-6.294, 8.902, 3.147], [-7.553, 6.231, 3.147], [-3.777, 5.341, 3.147], [-2.518, 6.231, 3.147], [-6.294, 5.341, 3.147], [-5.036, 6.231, 3.147], [-1.259, 5.341, 3.147], [-2.518, 2.67, 3.147], [-8.812, 8.902, 3.147], [-7.553, 9.792, 3.147], [-1.259, 1.78, 3.147], [0.0, 2.67, 3.147], [-2.519, 3.559, 4.412], [-1.261, 4.448, 4.412], [1.256, 4.449, 4.413], [-5.035, 7.123, 4.409], [-7.555, 7.123, 4.397], [-3.774, 8.01, 4.403], [-6.295, 8.012, 4.399], [-0.004, 3.559, 4.417], [-5.034, 3.558, 4.401], [-3.776, 4.449, 4.406], [-8.819, 8.009, 4.403], [-0.005, -0.004, 4.401], [-6.294, 8.905, 5.647], [-7.552, 6.234, 5.646], [-5.033, 6.23, 5.672], [-0.005, 2.667, 5.688], [-1.26, 5.339, 5.672], [-2.524, 2.67, 5.678], [-6.294, 5.341, 5.659], [-3.776, 5.34, 5.666], [-1.268, 1.781, 5.683], [-2.518, 6.231, 5.655], [-8.822, 8.896, 5.664], [-7.564, 9.788, 5.651], [-6.296, 8.021, 6.902], [-5.038, 7.136, 6.93], [-3.772, 8.013, 6.916], [-3.787, 4.452, 6.927], [-1.263, 4.452, 6.942], [-2.521, 7.114, 6.901], [-8.822, 7.994, 6.918], [-7.549, 7.123, 6.888], [-0.004, 3.557, 6.963], [-2.522, 3.566, 6.942], [1.256, 4.442, 6.946], [-10.082, 7.105, 6.896], [-6.294, 8.925, 8.138], [-5.042, 6.227, 8.219], [-2.531, 6.238, 8.183], [-3.785, 5.36, 8.193], [-1.269, 5.361, 8.195], [1.26, 1.749, 8.189], [-6.293, 5.357, 8.17], [-1.266, 1.779, 8.235], [-0.006, 2.628, 8.256], [-2.524, 2.658, 8.224], [-7.547, 6.24, 8.159], [-7.555, 9.774, 8.166], [-6.314, 8.02, 9.366], [-3.759, 7.987, 9.378], [-8.806, 7.843, 9.461], [-1.288, 4.454, 9.403], [-5.04, 7.206, 9.433], [1.298, 4.353, 9.436], [-3.831, 4.407, 9.397], [-5.052, 3.592, 9.334], [-2.543, 3.614, 9.418], [-7.524, 7.179, 9.283], [-0.015, 3.603, 9.466], [-0.007, -0.004, 9.309], [-6.319, 8.821, 10.482], [-8.769, 8.555, 10.627], [-1.165, 1.363, 10.703], [-6.352, 5.163, 10.545], [-1.359, 5.1, 10.611], [-5.025, 6.833, 10.784], [-3.798, 5.062, 10.619], [-2.5, 3.132, 10.731], [-2.633, 6.822, 11.954], [-0.053, 3.19, 10.817], [-7.353, 7.143, 12.052], [-7.449, 10.19, 12.03], [-0.679, 3.979, 13.119], [-3.697, 3.44, 13.203], [-0.256, 0.922, 13.266], [-3.991, 6.43, 13.288], [-7.391, 8.703, 13.315], [-6.98, 5.84, 13.395], [-1.948, 2.233, 14.966], [-2.322, 5.165, 15.032], [0.942, 2.828, 15.068], [-5.268, 4.594, 15.133], [-8.684, 6.965, 15.219], [-5.708, 7.55, 15.158], [-7.429, 8.746, 16.638], [-6.967, 5.773, 16.643], [-0.684, 4.011, 16.6], [-0.318, 1.052, 16.606], [-4.0, 6.366, 16.614], [-3.589, 3.392, 16.589], [-5.713, 7.557, 17.93], [-5.273, 4.587, 17.928], [0.978, 2.815, 17.928], [-8.68, 6.967, 17.945], [-2.35, 5.183, 17.918], [-1.948, 2.231, 17.923], [-7.401, 8.746, 19.455], [-6.971, 5.778, 19.448], [-0.687, 4.004, 19.466], [-0.277, 1.038, 19.463], [-4.032, 6.371, 19.45], [-3.618, 3.404, 19.461], [-5.711, 7.561, 21.235], [-5.3, 4.592, 21.24], [0.995, 2.81, 21.243], [-8.651, 6.966, 21.237], [-2.369, 5.187, 21.251], [-1.949, 2.225, 21.253], [-7.378, 8.745, 22.768], [-6.966, 5.79, 22.777], [-0.686, 4.002, 22.769], [-0.263, 1.029, 22.764], [-4.05, 6.368, 22.784], [-3.643, 3.407, 22.778], [-5.7, 7.575, 24.102], [-5.315, 4.584, 24.103], [1.012, 2.802, 24.058], [-8.635, 6.974, 24.092], [-2.383, 5.178, 24.098], [-1.962, 2.23, 24.064]]}}, {"contact_face": "(100)", "contact_strains_percent": [5.1, -6.2], "area_angstrom2": 53.8, "formula": "C144Cu27F24Ti27", "electron_barrier_eV": 0.27, "hole_barrier_eV": 5.03, "interface_energy_J_per_m2": -2.53, "k_mesh": [4, 4, 1], "largest_force_eV_per_angstrom": 0.093, "relaxation_settled": true, "thickest_mixed_layer_angstrom": 0.0, "contact_atoms": 54, "contact_atoms_over_3.6_angstrom_from_the_semiconductors": 54, "structure_from_the_learned_potential": {"lattice_angstrom": [[5.035, 3.561, 0.0], [-5.035, 7.121, 0.0], [1.975, -2.827, 33.041]], "species": ["Ti", "Ti", "Ti", "Cu", "Cu", "Cu", "Ti", "Ti", "Ti", "Cu", "Cu", "Cu", "Cu", "Cu", "Cu", "Ti", "Ti", "Ti", "F", "F", "F", "F", "F", "F", "F", "F", "F", "F", "F", "F", "C", "C", "C", "C", "C", "C", "C", "C", "C", "C", "C", "C", "C", "C", "C", "C", "C", "C", "C", "C", "C", "C", "C", "C", "C", "C", "C", "C", "C", "C", "C", "C", "C", "C", "C", "C", "C", "C", "C", "C", "C", "C", "C", "C", "C", "C", "C", "C", "C", "C", "C", "C", "C", "C", "C", "C", "C", "C", "C", "C", "C", "C", "C", "C", "C", "C", "C", "C", "C", "C", "C", "C", "C", "C", "C", "C", "C", "C", "C", "C", "C", "C", "C", "C", "C", "C", "C", "C", "C", "C", "C", "C", "C", "C", "C", "C", "C", "C", "C", "C", "C", "C", "C", "C", "C", "C", "C", "C", "C", "C", "C", "C", "C", "C", "C", "C", "C", "C", "C", "C", "C", "C", "C", "C", "C", "C", "C", "C", "C", "C", "C", "C", "C", "C", "C", "C", "C", "C", "C", "C", "C", "C", "C", "C", "F", "F", "F", "F", "F", "F", "F", "F", "F", "F", "F", "F", "Ti", "Ti", "Ti", "Cu", "Cu", "Cu", "Cu", "Cu", "Cu", "Ti", "Ti", "Ti", "Cu", "Cu", "Cu", "Ti", "Ti", "Ti", "Ti", "Ti", "Ti", "Cu", "Cu", "Cu", "Ti", "Ti", "Ti", "Cu", "Cu", "Cu", "Ti", "Ti", "Ti", "Cu", "Cu", "Cu"], "cartesian_positions_angstrom": [[-0.07, 5.261, -13.382], [-1.759, 7.63, -13.386], [1.605, 2.874, -13.373], [0.464, 9.209, -13.342], [3.828, 4.465, -13.334], [2.166, 6.814, -13.322], [-2.377, 5.405, -11.88], [-0.687, 3.05, -11.874], [-4.075, 7.761, -11.88], [0.216, 7.257, -11.692], [1.878, 4.815, -11.663], [3.548, 2.498, -11.661], [2.312, 6.924, -10.443], [3.979, 4.586, -10.441], [0.624, 9.311, -10.389], [-1.916, 7.508, -10.224], [-0.196, 5.192, -10.166], [1.373, 2.684, -10.116], [-1.261, 4.854, -8.163], [0.003, 6.669, -8.198], [1.267, 1.297, -8.152], [2.528, 3.133, -8.176], [-1.238, 8.408, -8.127], [1.266, 4.844, -8.13], [-2.522, 6.683, -8.172], [0.006, 3.138, -8.15], [0.01, 10.264, -8.128], [3.763, 4.833, -8.088], [2.529, 6.703, -8.128], [1.25, 8.39, -8.111], [-1.253, 5.374, -6.867], [-0.001, 6.2, -6.884], [2.524, 2.634, -6.866], [-1.249, 8.937, -6.85], [1.262, 1.815, -6.856], [0.006, 9.76, -6.859], [1.258, 5.378, -6.857], [2.515, 6.195, -6.855], [-1.26, 1.82, -6.839], [-3.779, 5.371, -6.861], [-2.518, 6.194, -6.859], [0.003, 2.628, -6.853], [-1.255, 8.001, -5.668], [2.521, 3.581, -5.679], [1.259, 4.439, -5.682], [-0.001, 7.141, -5.689], [-2.511, 7.146, -5.667], [-1.253, 4.428, -5.679], [-0.003, 0.018, -5.676], [-3.776, 7.993, -5.67], [3.776, 4.44, -5.656], [0.004, 3.577, -5.676], [-2.522, 3.578, -5.666], [1.258, 8.0, -5.67], [-1.258, 8.906, -4.406], [2.516, 2.669, -4.417], [0.001, 6.231, -4.417], [-1.257, 1.786, -4.396], [1.264, 5.34, -4.413], [-2.517, 6.228, -4.41], [-0.002, 2.672, -4.409], [0.002, 9.792, -4.403], [1.257, 1.788, -4.41], [2.522, 6.228, -4.402], [-1.257, 5.343, -4.415], [1.256, 8.9, -4.407], [-2.518, 7.121, -3.147], [1.259, 8.011, -3.147], [2.518, 3.561, -3.147], [-3.777, 8.011, -3.147], [0.0, 3.561, -3.147], [3.777, 4.451, -3.147], [-0.0, 7.121, -3.147], [-1.259, 4.451, -3.147], [-0.0, 0.0, -3.147], [-1.259, 8.011, -3.147], [-2.518, 3.561, -3.147], [1.259, 4.451, -3.147], [-1.259, 8.902, -1.888], [-2.518, 6.231, -1.888], [3.777, 5.341, -1.888], [2.518, 2.67, -1.888], [1.259, 5.341, -1.888], [-0.0, 2.67, -1.888], [-3.777, 5.341, -1.888], [0.0, 6.231, -1.888], [1.259, 1.78, -1.888], [-0.0, 9.792, -1.888], [-1.259, 5.341, -1.888], [2.518, 6.231, -1.888], [-0.0, 0.0, -0.629], [-1.259, 8.011, -0.629], [-0.0, 3.561, -0.629], [3.777, 4.451, -0.629], [-2.518, 3.561, -0.629], [1.259, 4.451, -0.629], [-2.518, 7.121, -0.629], [1.259, 8.011, -0.629], [2.518, 3.561, -0.629], [1.259, 0.89, -0.629], [0.0, 7.121, -0.629], [-1.259, 4.451, -0.629], [1.259, 1.78, 0.629], [0.0, 9.792, 0.629], [1.259, 5.341, 0.629], [0.0, 2.67, 0.629], [-1.259, 5.341, 0.629], [2.518, 6.231, 0.629], [-1.259, 8.902, 0.629], [-2.518, 6.231, 0.629], [-1.259, 1.78, 0.629], [2.518, 2.67, 0.629], [-3.777, 5.341, 0.629], [0.0, 6.231, 0.629], [2.518, 3.561, 1.888], [1.259, 0.89, 1.888], [-2.518, 3.561, 1.888], [1.259, 4.451, 1.888], [0.0, 7.121, 1.888], [-1.259, 4.451, 1.888], [-0.0, 0.0, 1.888], [-1.259, 8.011, 1.888], [-0.0, 3.561, 1.888], [3.777, 4.451, 1.888], [-2.518, 7.121, 1.888], [1.259, 8.011, 1.888], [-1.259, 1.78, 3.147], [2.518, 2.67, 3.147], [-1.259, 5.341, 3.147], [2.518, 6.231, 3.147], [-3.777, 5.341, 3.147], [-0.0, 6.231, 3.147], [1.259, 1.78, 3.147], [0.0, 9.792, 3.147], [1.259, 5.341, 3.147], [0.0, 2.67, 3.147], [-1.259, 8.902, 3.147], [-2.518, 6.231, 3.147], [-5.04, 7.121, 4.404], [3.773, 4.449, 4.409], [-1.263, 4.442, 4.407], [-1.264, 8.011, 4.41], [-3.782, 8.012, 4.409], [2.517, 3.564, 4.408], [-2.52, 7.124, 4.413], [-0.005, 7.124, 4.403], [-2.522, 3.559, 4.407], [1.255, 4.449, 4.41], [1.257, 8.013, 4.399], [0.001, 3.562, 4.409], [1.257, 1.796, 5.676], [2.511, 2.652, 5.672], [2.513, 6.214, 5.67], [-1.265, 8.921, 5.679], [0.001, 2.653, 5.68], [-0.0, 6.216, 5.671], [-1.261, 1.798, 5.665], [-3.783, 5.358, 5.673], [-1.26, 5.359, 5.67], [1.257, 5.356, 5.673], [-0.004, 9.78, 5.669], [-2.523, 6.212, 5.675], [-2.531, 3.596, 6.85], [-3.785, 7.977, 6.855], [-1.265, 4.414, 6.851], [1.253, 7.985, 6.858], [2.513, 3.602, 6.855], [-0.004, 7.152, 6.866], [-0.002, 3.601, 6.866], [-1.262, 7.978, 6.87], [3.775, 4.423, 6.852], [1.252, 4.419, 6.862], [-2.523, 7.155, 6.871], [-0.009, 0.031, 6.861], [2.511, 6.638, 8.12], [3.782, 4.957, 8.113], [1.265, 8.516, 8.106], [-0.019, 10.206, 8.136], [1.231, 1.378, 8.139], [-1.272, 4.932, 8.137], [0.019, 6.653, 8.162], [2.534, 3.087, 8.151], [1.263, 4.936, 8.154], [-1.269, 8.486, 8.165], [-0.001, 3.121, 8.18], [-2.534, 6.664, 8.193], [0.005, 4.614, 10.111], [-1.571, 7.115, 10.165], [1.734, 2.306, 10.209], [4.284, 4.108, 10.39], [2.597, 6.504, 10.438], [0.923, 8.841, 10.442], [2.17, 4.415, 11.658], [0.5, 6.732, 11.665], [-1.173, 9.179, 11.689], [-2.062, 4.971, 11.861], [-3.755, 7.324, 11.87], [-0.421, 2.562, 11.877], [0.784, 8.735, 13.315], [2.447, 6.386, 13.331], [4.119, 4.009, 13.336], [0.224, 4.794, 13.373], [1.893, 2.428, 13.38], [-1.452, 7.179, 13.378], [-0.453, 2.546, 14.93], [-2.126, 4.921, 14.919], [-3.809, 7.29, 14.916], [2.281, 4.484, 14.978], [0.605, 6.85, 14.977], [-1.066, 9.225, 14.965], [0.172, 4.764, 16.52], [-1.509, 7.139, 16.515], [1.852, 2.391, 16.514], [2.527, 6.433, 16.525], [0.85, 8.81, 16.517], [4.209, 4.053, 16.518], [-0.449, 2.542, 18.118], [-2.129, 4.922, 18.108], [-3.802, 7.297, 18.114], [2.292, 4.476, 18.069], [0.597, 6.859, 18.06], [-1.076, 9.221, 18.063]]}, "structure_relaxed_in_r2scan": {"lattice_angstrom": [[5.035, 3.561, 0.0], [-5.035, 7.121, 0.0], [1.951, -2.83, 34.945]], "species": ["Ti", "Ti", "Ti", "Cu", "Cu", "Cu", "Ti", "Ti", "Ti", "Cu", "Cu", "Cu", "Cu", "Cu", "Cu", "Ti", "Ti", "Ti", "F", "F", "F", "F", "F", "F", "F", "F", "F", "F", "F", "F", "C", "C", "C", "C", "C", "C", "C", "C", "C", "C", "C", "C", "C", "C", "C", "C", "C", "C", "C", "C", "C", "C", "C", "C", "C", "C", "C", "C", "C", "C", "C", "C", "C", "C", "C", "C", "C", "C", "C", "C", "C", "C", "C", "C", "C", "C", "C", "C", "C", "C", "C", "C", "C", "C", "C", "C", "C", "C", "C", "C", "C", "C", "C", "C", "C", "C", "C", "C", "C", "C", "C", "C", "C", "C", "C", "C", "C", "C", "C", "C", "C", "C", "C", "C", "C", "C", "C", "C", "C", "C", "C", "C", "C", "C", "C", "C", "C", "C", "C", "C", "C", "C", "C", "C", "C", "C", "C", "C", "C", "C", "C", "C", "C", "C", "C", "C", "C", "C", "C", "C", "C", "C", "C", "C", "C", "C", "C", "C", "C", "C", "C", "C", "C", "C", "C", "C", "C", "C", "C", "C", "C", "C", "C", "C", "F", "F", "F", "F", "F", "F", "F", "F", "F", "F", "F", "F", "Ti", "Ti", "Ti", "Cu", "Cu", "Cu", "Cu", "Cu", "Cu", "Ti", "Ti", "Ti", "Cu", "Cu", "Cu", "Ti", "Ti", "Ti", "Ti", "Ti", "Ti", "Cu", "Cu", "Cu", "Ti", "Ti", "Ti", "Cu", "Cu", "Cu", "Ti", "Ti", "Ti", "Cu", "Cu", "Cu"], "cartesian_positions_angstrom": [[-0.122, 5.188, -14.451], [-1.801, 7.561, -14.454], [1.557, 2.815, -14.452], [0.456, 9.158, -14.471], [3.812, 4.41, -14.466], [2.137, 6.783, -14.471], [-2.454, 5.318, -12.933], [-0.773, 2.948, -12.929], [-4.129, 7.695, -12.93], [0.265, 7.24, -12.775], [1.937, 4.869, -12.771], [3.622, 2.49, -12.772], [2.292, 6.898, -11.336], [3.968, 4.519, -11.338], [0.615, 9.268, -11.334], [-1.932, 7.459, -11.425], [-0.261, 5.095, -11.414], [1.427, 2.721, -11.419], [-1.26, 4.858, -8.108], [0.003, 6.705, -8.116], [1.26, 1.299, -8.106], [2.519, 3.142, -8.114], [-1.256, 8.421, -8.109], [1.262, 4.86, -8.108], [-2.521, 6.707, -8.11], [-0.003, 3.148, -8.11], [0.0, 10.272, -8.106], [3.772, 4.858, -8.103], [2.519, 6.706, -8.106], [1.256, 8.42, -8.102], [-1.26, 5.369, -6.861], [-0.0, 6.202, -6.864], [2.518, 2.642, -6.862], [-1.258, 8.93, -6.861], [1.259, 1.808, -6.86], [0.0, 9.765, -6.861], [1.26, 5.368, -6.859], [2.518, 6.204, -6.86], [-1.26, 1.807, -6.86], [-3.777, 5.368, -6.86], [-2.518, 6.203, -6.861], [-0.001, 2.641, -6.862], [-1.259, 7.999, -5.664], [2.518, 3.574, -5.664], [1.259, 4.438, -5.663], [0.001, 7.133, -5.664], [-2.518, 7.134, -5.664], [-1.26, 4.438, -5.664], [-0.0, 0.012, -5.662], [-3.777, 7.998, -5.663], [3.777, 4.439, -5.663], [-0.001, 3.572, -5.664], [-2.518, 3.573, -5.663], [1.26, 7.999, -5.663], [-1.259, 8.902, -4.404], [2.518, 2.67, -4.406], [-0.0, 6.229, -4.404], [-1.26, 1.78, -4.405], [1.259, 5.341, -4.404], [-2.518, 6.231, -4.406], [-0.001, 2.669, -4.404], [0.001, 9.789, -4.404], [1.259, 1.782, -4.406], [2.518, 6.23, -4.406], [-1.26, 5.341, -4.406], [1.26, 8.902, -4.405], [-2.518, 7.121, -3.147], [1.259, 8.011, -3.147], [2.518, 3.561, -3.147], [-3.777, 8.011, -3.147], [0.0, 3.561, -3.147], [3.777, 4.451, -3.147], [0.0, 7.121, -3.147], [-1.259, 4.451, -3.147], [0.0, 0.0, -3.147], [-1.259, 8.011, -3.147], [-2.518, 3.561, -3.147], [1.259, 4.451, -3.147], [-1.259, 8.902, -1.888], [-2.518, 6.231, -1.888], [3.777, 5.341, -1.888], [2.518, 2.67, -1.888], [1.259, 5.341, -1.888], [0.0, 2.67, -1.888], [-3.777, 5.341, -1.888], [0.0, 6.231, -1.888], [1.259, 1.78, -1.888], [0.0, 9.792, -1.888], [-1.259, 5.341, -1.888], [2.518, 6.231, -1.888], [0.0, 0.0, -0.629], [-1.259, 8.011, -0.629], [0.0, 3.561, -0.629], [3.777, 4.451, -0.629], [-2.518, 3.561, -0.629], [1.259, 4.451, -0.629], [-2.518, 7.121, -0.629], [1.259, 8.011, -0.629], [2.518, 3.561, -0.629], [1.259, 0.89, -0.629], [0.0, 7.121, -0.629], [-1.259, 4.451, -0.629], [1.259, 1.78, 0.629], [0.0, 9.792, 0.629], [1.259, 5.341, 0.629], [0.0, 2.67, 0.629], [-1.259, 5.341, 0.629], [2.518, 6.231, 0.629], [-1.259, 8.902, 0.629], [-2.518, 6.231, 0.629], [-1.259, 1.78, 0.629], [2.518, 2.67, 0.629], [-3.777, 5.341, 0.629], [0.0, 6.231, 0.629], [2.518, 3.561, 1.888], [1.259, 0.89, 1.888], [-2.518, 3.561, 1.888], [1.259, 4.451, 1.888], [0.0, 7.121, 1.888], [-1.259, 4.451, 1.888], [0.0, 0.0, 1.888], [-1.259, 8.011, 1.888], [0.0, 3.561, 1.888], [3.777, 4.451, 1.888], [-2.518, 7.121, 1.888], [1.259, 8.011, 1.888], [-1.259, 1.78, 3.147], [2.518, 2.67, 3.147], [-1.259, 5.341, 3.147], [2.518, 6.231, 3.147], [-3.777, 5.341, 3.147], [0.0, 6.231, 3.147], [1.259, 1.78, 3.147], [0.0, 9.792, 3.147], [1.259, 5.341, 3.147], [0.0, 2.67, 3.147], [-1.259, 8.902, 3.147], [-2.518, 6.231, 3.147], [-5.036, 7.124, 4.404], [3.777, 4.452, 4.404], [-1.26, 4.451, 4.404], [-1.26, 8.011, 4.404], [-3.776, 8.011, 4.403], [2.518, 3.562, 4.406], [-2.518, 7.122, 4.406], [-0.001, 7.123, 4.405], [-2.517, 3.561, 4.406], [1.26, 4.45, 4.403], [1.26, 8.011, 4.403], [0.0, 3.563, 4.406], [1.26, 1.793, 5.658], [2.519, 2.657, 5.666], [2.517, 6.216, 5.665], [-1.258, 8.914, 5.661], [-0.0, 2.657, 5.667], [0.002, 6.22, 5.667], [-1.259, 1.793, 5.66], [-3.777, 5.354, 5.66], [-1.257, 5.354, 5.66], [1.258, 5.351, 5.661], [-0.0, 9.779, 5.665], [-2.517, 6.217, 5.667], [-2.518, 3.59, 6.862], [-3.776, 7.986, 6.852], [-1.26, 4.425, 6.852], [1.26, 7.987, 6.854], [2.519, 3.591, 6.864], [0.002, 7.153, 6.864], [-0.001, 3.592, 6.867], [-1.256, 7.987, 6.856], [3.776, 4.427, 6.852], [1.26, 4.424, 6.856], [-2.516, 7.153, 6.866], [-0.0, 0.031, 6.864], [2.516, 6.666, 8.12], [3.779, 4.955, 8.087], [1.263, 8.516, 8.088], [-0.004, 10.231, 8.122], [1.259, 1.396, 8.091], [-1.26, 4.957, 8.09], [0.002, 6.668, 8.126], [2.521, 3.11, 8.127], [1.263, 4.952, 8.097], [-1.254, 8.517, 8.095], [-0.005, 3.107, 8.13], [-2.519, 6.672, 8.131], [0.008, 4.63, 11.225], [-1.661, 7.012, 11.23], [1.698, 2.265, 11.242], [4.236, 4.067, 11.154], [2.557, 6.435, 11.161], [0.884, 8.806, 11.158], [2.202, 4.408, 12.577], [0.524, 6.774, 12.573], [-1.148, 9.154, 12.575], [-2.174, 4.869, 12.735], [-3.855, 7.239, 12.734], [-0.499, 2.494, 12.738], [0.727, 8.696, 14.254], [2.402, 6.329, 14.256], [4.081, 3.95, 14.255], [0.15, 4.732, 14.262], [1.826, 2.357, 14.263], [-1.53, 7.107, 14.26], [-0.502, 2.492, 15.787], [-2.179, 4.866, 15.788], [-3.858, 7.238, 15.786], [2.211, 4.41, 15.851], [0.531, 6.783, 15.853], [-1.145, 9.155, 15.852], [0.097, 4.694, 17.364], [-1.582, 7.068, 17.366], [1.775, 2.32, 17.363], [2.478, 6.379, 17.378], [0.801, 8.753, 17.378], [4.158, 4.004, 17.377], [-0.489, 2.499, 18.952], [-2.168, 4.873, 18.954], [-3.846, 7.247, 18.954], [2.201, 4.4, 18.888], [0.521, 6.776, 18.889], [-1.157, 9.149, 18.888]]}}], "notes_on_the_results": {"notes": ["in cells 1 and 2 some or most of the terminating atoms have left the carbon, so the face is no longer as it's named", "in cells 1 and 2 the relaxation counts as settled only because its last two steps gained under 0.03 eV, so its energy could fall further", "at electron barriers under 0.36 eV the Fermi level is inside r²SCAN's own conduction band, whose electrons may hold the barrier up", "the search could add or remove atoms at the chemical potentials given, as if from a reservoir, and the interface energy includes what that gained; had the two crystals been their only source, with pure elements left over, the same cells would give −4.52 J/m², or less if those elements reacted in turn"]}, "run_times": ["structure search with the learned potential PET-MAD, 3 runs (222 to 252 atoms): 1,620 to 1,852 s each on 16 vCPUs (AMD EPYC).", "r²SCAN relaxation in our DFT code, 3 runs (222 to 252 atoms): 840 to 1,692 s each on 16 vCPUs (AMD EPYC, Intel Xeon).", "r²SCAN single point in our DFT code, 2 runs (228 to 252 atoms): 1,030 to 3,125 s each on 16 vCPUs (AMD EPYC, Intel Xeon).", "r²SCAN relaxation of a contact's cell in our DFT code (222 atoms): 519 s on 16 vCPUs (Intel Xeon).", "r²SCAN single point of a contact's cell in our DFT code (222 atoms): 233 s on 16 vCPUs (Intel Xeon).", "r²SCAN single point of the bulk semiconductor in our DFT code (2 atoms): 3 s on 16 vCPUs (AMD EPYC).", "r²SCAN single points of the bulk references in our DFT code, 5 runs (1 to 4 atoms): 5 to 10 s each on 8 vCPUs (Intel Xeon)."]}